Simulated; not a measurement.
{"formula": "CdP4", "space_group": "P2_1/c", "property": "point defect", "of": {"defect": "Cd vacancy"}, "method": {"name": "r²SCAN supercell at one k-point, searched from several starting structures in PBEsol, corrected for its size, and set against HSE06's band edges", "program": "VASP 6.6.1, with our DFT code for the band edges and the permittivity, and pydefect 0.10.1 for the correction"}, "notes": ["Charges from +2 to −2 were calculated, in a supercell of 50 atoms whose images lie 10.0 Å apart. There, at one mean-value k-point, away from Γ, VASP relaxed eleven defect structures with PBEsol, and then, with r²SCAN, the best at each charge that the defect held. A relaxation stops, often at its first step in the second functional, once it is predicted to gain under 4 meV more in the first or 8 meV in the second, and that gain is counted. One that runs out of steps may have up to 50 meV left. The size correction (after Kumagai and Oba) uses a static permittivity of 16 to 26 by axis.", "Two or more of the vacancy's holes can bond the anions around it in many ways, and the search began from few of those. In our tests on cations' vacancies a wider one lowered some states by over 1 eV, and changed the stable charges of 25 of 38, mostly by adding a positive one low in the gap. So at the charges that hold that many holes the energy may be too high, and a stable charge or a level may be missing or wrong. Whether a charge more positive than −1 is stable isn't known, since that turns on an energy that this method can't give."], "caution": "Some of these results are doubtful; see the notes after them.", "structure": {"cell": {"a": 5.289, "b": 5.176, "c": 7.66, "beta": 99.41}, "sites": [["Cd", "2a", 0, 0, 0], ["P", "4e", 0.2623, 0.2104, 0.7519], ["P", "4e", 0.3995, 0.602, 0.1003]], "relaxed_in": "r²SCAN", "starting_structure": "a measured one from the Crystallography Open Database"}, "values": {"host_band_gap_eV": 1.03, "stable_charges": [-1, -2], "further_charges_may_be_stable": true, "transition_levels": [{"charges": "-1/-2", "above_valence_band_eV": null, "below_conduction_band_eV": null}], "formation_energy_with_fermi_level_at_valence_band_top_eV": {"-1": null, "-2": 1.55}, "formation_energy_with_fermi_level_in_mid_gap_eV": 0.52, "growth_for_these_energies": {"favours_the_defect": "most", "chemical_potentials_from_elements_at_0_K_eV": {"Cd": -0.71}, "in_equilibrium_with": ["elemental P"]}, "opposite_growth": {"chemical_potentials_from_elements_at_0_K_eV": {"Cd": -0.51}, "in_equilibrium_with": ["solid CdP₂ from the Materials Project"], "adds_to_formation_energy_eV": 0.2}}, "ground_state": {"method": "r²SCAN", "program": "our DFT code", "energy_above_hull_meV_per_atom": 0, "magnetic_order": "none"}, "repeats": [{"of": "the study of a defect", "report": ["Where the record gives no value, any figure that this repeat has for it isn't a value either.", "With r²SCAN, our DFT code recomputed the charge states that are stable or nearly so, on VASP's structures, with its own PAW files and elemental energies. The conditions of growth, the permittivity and HSE06's shift of the band edges weren't recomputed. Our DFT code's orbitals weren't examined, so VASP's runs decide which states count, and which of them move with a band edge. VASP's values are in brackets. Counting from the valence-band top, it has (0/−1) not settled (not settled); (−1/−2) not settled (not settled). The defect's formation energy in mid-gap is 0.54 eV (0.52 eV).", "The repeat doesn't remove any doubt that the notes give."], "run_times": {"this_calculation": ["Our DFT code, r²SCAN single point, 2 runs (1 k-point): 16 s (49 atoms, charged cell) and 16 s (50 atoms) on 4 vCPUs (AMD EPYC).", "pydefect, finite-size charge corrections: 2 s on 4 vCPUs (AMD EPYC).", "Our DFT code, r²SCAN single point with band energies (10 atoms, 90 k-points, bands at 26 k-points): 13 s on 4 vCPUs (AMD EPYC).", "Together these used 3.1 vCPU-minutes."]}}], "notes_on_the_results": {"notes": ["Aligned by the mean electrostatic potential, HSE06's valence-band top lies 0.24 eV below r²SCAN's, and its conduction-band bottom 0.17 eV above r²SCAN's, whose gap is 0.62 eV with the supercell's settings. Unless it is said below, a deep level stays put while those edges move, so its depth changes by that edge's shift.", "The level (−1/−2) isn't settled: at a charge of −1, its hole might trap itself in so polar a crystal, and no distortion that would trap it was calculated. It isn't known whether the defect can turn positive.", "At a charge of −2, its 6 nearest P (at first 2.65 to 2.96 Å away) move about 0.1 Å inwards.", "These further numbers aren't settled. With a calculated band mass of 0.25 free-electron masses, a hydrogen-like model would bind the hole at a charge of −1 by roughly 0.029 eV.", "These numbers aren't settled, and are only for information. With the Fermi level at the valence-band top, the formation energy came out at 1.51 eV or less at a charge of 0 and 1.52 eV or less at −1. A bound isn't a run's energy, but that of the next charge with a weakly bound carrier added.", "With the Fermi level less than 0.25 eV below the conduction-band bottom its energy is below zero, so it would form until it had pushed the Fermi level back.", "The remaining notes are on the crystal's structure and ground state.", "At its size, the gap in r²SCAN is typically 20 to 40% too narrow, by our tests, and can be under half the real one."], "on_the_method": {"known_error": "This sort of defect wasn't checked systematically, but donors' levels deeper than 0.1 eV were 0.4 eV from measured ones on average, and anion vacancies' 0.6 eV; formation energies were 0.5 eV off for Schottky and Frenkel pairs, nearly all in halides, and a like calculation of neutral oxygen vacancies was 0.8 eV off."}}, "run_times": {"this_property": ["Our DFT code, r²SCAN single point (10 atoms, 48 k-points): 8 s on 4 vCPUs (AMD EPYC).", "Our DFT code, HSE06 single point with band energies (10 atoms, 72 k-points, bands at 5 k-points): 91 s on 16 vCPUs (AMD EPYC).", "Our DFT code, r²SCAN single point with band energies (10 atoms, 90 k-points, bands at 4 k-points): 10 s on 4 vCPUs (AMD EPYC).", "Our DFT code, r²SCAN DFPT Γ-point phonons, permittivity and Born charges with their ground state (10 atoms, 120 k-points, 486-point k-mesh for the density and further k-points of its own for the field's response): 78 s on 16 vCPUs (AMD EPYC).", "Our DFT code, r²SCAN DFPT Γ-point phonons with their ground state (10 atoms, 420 k-points): 64 s on 16 vCPUs (AMD EPYC).", "pydefect, finite-size charge corrections, 9 runs: 2 s each on 4 vCPUs, summing to 18 s.", "Its runs, timed or not, include those on the perfect crystal, and any on an element, but not those behind its hull of competing phases."]}}